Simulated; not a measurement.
{"formula": "Pb0.733Cr0.267Te", "space_group": "Fm-3m", "property": "random alloy", "of": {"alloy": "Pb1-xCrxTe", "x": 0.267}, "method": {"name": "r²SCAN+rVV10 on a special quasirandom cell of 60 atoms, at 0 K and without the entropy of mixing", "program": "The DFT code, and icet 4.0 for the arrangement", "known_error": "We have no test on such alloys, and in our tests on eight alloys of two metals, the mixing energy missed the measured or fitted one by 17 meV per atom on average, and by 48 in Cu–Au."}, "notes": ["The cell's spins were started in the ferromagnetic order that was found for CrTe. No other start was tried, so a lower state may exist, and a real alloy's spins may be disordered. The mixing energy is taken from each end member's own lowest state, which for PbTe has no moments.", "In our tests on metals, r²SCAN made strong magnets' moments 14% too large on average, and gave moments to many that have no magnetic order, which can also shift a mixing energy.", "Without a U, r²SCAN's gap in a compound with moments on an open d shell can be several times too narrow, or missing.", "The distances are means over each shared site's 6 nearest atoms."], "values": {"mixing_energy_meV_per_atom": 64.7, "interaction_parameter_eV_per_shared_site": 0.662, "formation_energy_eV_per_atom": -0.388, "net_spin_moment_μB_per_atom": 0.53, "mean_sizes_of_spin_moments_in_atomic_spheres_μB": {"Cr": 3.82, "Te": 0.06}, "density_g_per_cm3": 7.77, "volume_Å3_per_atom": 31.35, "volume_above_vegards_law_percent": 1.2, "mean_nearest_neighbour_distances_Å": {"Pb–Te": 3.23, "Cr–Te": 2.98}}, "structure": {"cell": {"a": 6.307}, "sites": [[{"Pb": 0.733, "Cr": 0.267}, "4a", 0, 0, 0], ["Te", "4b", 0.5, 0.5, 0.5]], "relaxed_in": "r²SCAN+rVV10", "starting_structure": "one between the relaxed PbTe and CrTe, both begun in the structure of PbTe, which is a measured one from the Crystallography Open Database"}, "ground_state": {"method": "r²SCAN+rVV10", "program": "dft", "energy_above_hull_meV_per_atom": 77}, "notes_on_the_results": {"notes": ["The cell has no gap in r²SCAN+rVV10, so HSE06 wasn't run.", "Among measured and predicted phases the hull is of PbTe (Fm-3m), Cr3Te4 (C2/m) and Cr, and lies 12 meV per atom below the end members in this structure, from which the mixing energy is taken.", "The mixing energy takes the end members on the cell's own k-points, and would be 64.7 meV per atom with them on their usual meshes. In our tests on small cells of metals, the k-points left errors of up to 4 meV per atom in the mixing energy.", "The structure is the supercell's average, in PbTe's symmetry, and the atoms lie up to 0.47 Å from its sites. A learned potential took the relaxation's first steps, and DFT finished it.", "The formation energy is relative to antiferromagnetic bcc Cr, fcc Pb and trigonal Te."]}, "run_times": {"this_property": ["r²SCAN+rVV10 single point, 3 runs (2 atoms): from 5 s (5×5×5 k-mesh, spin-polarised) to 10 s (8×8×8 k-mesh) on 4 vCPUs (Intel Xeon), summing to 20 s.", "r²SCAN+rVV10 single point (2 atoms, 1,800 k-points): 16 s on 16 vCPUs (AMD EPYC).", "r²SCAN+rVV10 relaxation (2 atoms, 5×5×5 k-mesh, 5 steps): 11 s on 4 vCPUs (Intel Xeon).", "r²SCAN+rVV10 single point with band energies, 2 runs (2 atoms, 5×5×5 k-mesh): 6 s (bands at 13 k-points) and 7 s (bands at 47 k-points) on 4 vCPUs (Intel Xeon).", "r²SCAN+rVV10+SOC single point with band energies, 2 runs (2 atoms, 5×5×5 k-mesh): 5 s (with a search for the band edges over many further k-points) and 10 s (bands at 9 k-points) on 4 vCPUs (Intel Xeon).", "The learned potential PET-OMat, first guess at the structure, which DFT may not use (2 atoms): 7 s on 4 vCPUs (AMD EPYC).", "r²SCAN+rVV10 single point, 9 runs (spin-polarised): from 5 s (2 atoms, 6×6×6 k-mesh) to 14 s (4 atoms, 864 k-points, light settings) on 4 vCPUs (Intel Xeon), summing to 84 s.", "r²SCAN+rVV10 single point, 5 runs (spin-polarised): from 6 s (8 atoms, 432 k-points, light settings) to 15 min (60 atoms, 60 k-points) on 16 vCPUs (Intel Xeon), summing to 16 min.", "r²SCAN+rVV10 relaxation, 3 runs (2 atoms, spin-polarised): from 8 s (9×9×9 k-mesh, 2 steps) to 13 s (8×8×8 k-mesh, 5 steps) on 4 vCPUs (Intel Xeon), summing to 33 s.", "r²SCAN+rVV10 relaxation, 5 runs (spin-polarised): from 7 s (2 atoms, 17×17×17 k-mesh, 2 steps) to 17 min (60 atoms, 3×3×3 k-mesh, 7 steps) on 16 vCPUs (Intel Xeon), summing to 18 min.", "r²SCAN+rVV10 single point with band energies, 2 runs (2 atoms, 17×17×17 k-mesh, spin-polarised): 12 s (bands at 5 k-points) and 17 s (bands at 145 k-points) on 4 vCPUs (Intel Xeon).", "The learned potential PET-OMat, relaxations of the shaken end members, with the choice of their supercell (60 atoms): 49 s on 4 vCPUs (AMD EPYC).", "icet and the learned potential PET-OMat, search for a special quasirandom structure, and its relaxation to start DFT from (60 atoms): 52 s on 4 vCPUs (AMD EPYC).", "Together these used 9.4 vCPU-hours.", "Of these, the runs added for a random alloy's supercell (methods run: r²SCAN+rVV10, a learned potential) used 9.4 vCPU-hours.", "A calculation may also rest on runs that weren't added for it.", "Its runs, timed or not, include those on its pure end members."]}}